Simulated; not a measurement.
{"formula": "LaIn6Bi", "space_group": "Cmmm", "property": "orbital make-up of the electronic states", "method": {"name": "r²SCAN, with Löwdin's projections of the states", "program": "our DFT code", "known_error": "In our tests on 61 crystals, our DFT code and VASP agreed within 0.05 eV on a centre and 1 point on a share nine times in ten, but another choice of orbitals often changes a share by 10 to 60% of itself, and typically moves a centre by 0.1 eV, or by 0.3 for an early metal's d and 0.7 for a metal's p."}, "notes": ["Our DFT code projects the states on free atoms' orbitals, made orthogonal by Löwdin's method, and our own script averages over energy, so counts and shares are approximate.", "A shell's centre is the mean energy of the middle 80% of its filled states, over all its element's atoms, and its marks are the means around their 10% and 90% points. Its count includes its share of the bonds, so a formally empty shell has one too.", "Energies are from the Fermi level, and states are counted down to −12 eV, or −17 for La 5d, In 5s, In 5p, Bi 6s and Bi 6p. A shell may have gaps between its marks, so its centre is a mean and needn't be a level. Weight in a distant band can pull a mark far out, and the centre too.", "Densities of states are of both spins, and are converged to about 5%, except beside narrow peaks and in dips. Those at the Fermi level are averaged over about 0.1 eV, so beside a steep edge they take in its tail.", "The rest of the states lies in shells that aren't named, such as most elements' outer s, or in no orbital, as between the atoms. Most metals' empty p shells aren't projected on, so their neighbours' counts and shares take in part of that weight.", "The d shell of La is wide enough to take in part of the neighbours' states, so its weight in the filled states and at the Fermi level can be too high.", "The f shell of La is empty in the free atom, so its count is mixed in from other states, and its weight in the filled states and at the Fermi level depends much on the projection.", "These states are calculated without spin–orbit coupling, which would split Bi 6p and In 5p."], "structure": {"cell": {"a": 7.02, "b": 11.465, "c": 5.559}, "sites": [["La", "2a", 0, 0, 0], ["In", "4e", 0.25, 0.25, 0], ["In", "4h", 0.2876, 0, 0.5], ["In", "4j", 0, 0.2157, 0.5], ["Bi", "2b", 0.5, 0, 0]], "relaxed_in": "r²SCAN", "starting_structure": "a calculated one from the Alexandria database"}, "values": {"filled_shells": {"La 5d": {"electrons_per_atom": 2.3, "centre_eV": -2.35, "lower_mark_eV": -6.2, "upper_mark_eV": -0.3}, "La 4f": {"electrons_per_atom": 0.2, "centre_eV": -1.2, "lower_mark_eV": -3.7, "upper_mark_eV": -0.1}, "In 5s": {"electrons_per_atom": 1.3, "centre_eV": -4.84, "lower_mark_eV": -7.7, "upper_mark_eV": -1.3}, "In 5p": {"electrons_per_atom": 1.7, "centre_eV": -3.02, "lower_mark_eV": -7.8, "upper_mark_eV": -0.5}, "Bi 6s": {"electrons_per_atom": 1.7, "centre_eV": -10.83, "lower_mark_eV": -11.7, "upper_mark_eV": -4.5}, "Bi 6p": {"electrons_per_atom": 3.1, "centre_eV": -2.96, "lower_mark_eV": -6.5, "upper_mark_eV": -0.7}}, "states_at_the_fermi_level_per_eV_per_atom": 0.51, "mean_states_per_eV_per_atom_in_ranges_from_the_fermi_level": {"−1.5 to 0 eV": 0.52, "−0.3 to 0 eV": 0.54, "0 to 0.3 eV": 0.54, "0 to 1.5 eV": 0.61}, "shares_at_the_fermi_level_percent": {"In 5p": 50, "La 5d": 17, "In 5s": 15, "Bi 6p": 9, "La 4f": 3, "Bi 6s": 2, "the rest": 3}, "states_at_the_fermi_level_per_eV_per_atom_of_its_element": {"La 5d": 0.71, "La 4f": 0.14, "In 5s": 0.1, "In 5p": 0.34, "Bi 6s": 0.067, "Bi 6p": 0.37}}, "ground_state": {"method": "r²SCAN", "program": "our DFT code", "energy_above_hull_meV_per_atom": 119, "magnetic_order": "none"}, "notes_on_the_results": {"notes": ["Within 1.5 eV of the Fermi level the density of states, per eV and atom and averaged over about 0.1 eV, is highest (0.85) at the upper end of that range. Within 1.5 eV of the Fermi level it is lowest (0.48) at −1.20 eV."]}, "run_times": {"this_property": ["Our DFT code, r²SCAN single point with density of states (8 atoms, 252 k-points, 1,452-point k-mesh for the density of states): 27 s on 16 vCPUs (AMD EPYC)."]}}